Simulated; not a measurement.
{"series": "A free film of a compound in the phase wurtzite (P6₃mc) with (10-10) faces, 6 layers of cations thick, in a 2×1 cell, at its crystal's own lattice, with 2 × (HF taken up) on each face of the cell", "what_changes": "the compound", "about": "These values are gathered from the members' own records, and the series may have further members that aren't given here. A pair of members is compared in the methods that have both. The methods disagree on it if two put it in opposite orders, each by more than any stated margin, and it's otherwise too close to tell if one is within that margin. Signs are counted likewise. A percentage is null where the mean size is within the margin. Agreement between methods doesn't show that they're right.", "quantities": [{"quantity": "the mean surface energy of its two faces, against free HF at 0 K, in J/m²", "methods_and_checks": ["Single points, in VASP unless another code is named, on r²SCAN+rVV10 structures that the learned potential PET-MAD searched, at 0 K with static nuclei. One-shot HSE06 is HSE06's energy and levels on r²SCAN+rVV10's orbitals, without self-consistency. It hasn't been checked against measurements. A search with twice the effort, from another seed, found a lower form, by over 0.02 J/m², in 3 of 34 films with an ending or moved ions that keep their phase. The largest gain was 0.09 J/m², or 8% of their mean surface energy. The records give the forms so found, but a film with no such start may have missed as much."], "members": [{"member": "AlN", "r²SCAN+rVV10": -1.22, "r²SCAN": -1.334, "PBEsol": -1.167, "LDA": -1.332, "one-shot HSE06": -1.219}, {"member": "GaN", "r²SCAN+rVV10": -0.661, "r²SCAN": -0.795, "PBEsol": -0.702, "LDA": -0.821, "one-shot HSE06": -0.739}, {"member": "ZnO", "note": "It lies on another cut of the crystal than the one that breaks the fewest bonds, on which it ended higher or left its phase. Its cut leaves part of a rumpled layer on each face, so each of its layers here joins parts of two. Like films may lie on either cut, and a difference between them can be mainly due to that. The bare film that its change counts from lies on another cut of the crystal, so that change includes rearranging the film from one cut to the other.", "r²SCAN+rVV10": -0.484, "r²SCAN": -0.591, "PBEsol": -0.485, "LDA": -0.576, "one-shot HSE06": -0.612}], "agreement": {"margin": 0.02, "all methods": {"on_each_member's_sign": {"agree": 3, "disagree": 0}, "on_each_pair's_order": {"agree": 3, "disagree": 0}}, "r²SCAN against r²SCAN+rVV10": {"on_each_member's_sign": {"agree": 3, "disagree": 0}, "on_each_pair's_order": {"agree": 3, "disagree": 0}, "mean_difference": -0.118, "mean_absolute_difference_as_percent_of_the_mean_size": 15.0, "mean_absolute_difference_in_changes_between_members_as_percent_of_their_mean_size": 3.7}, "PBEsol against r²SCAN+rVV10": {"on_each_member's_sign": {"agree": 3, "disagree": 0}, "on_each_pair's_order": {"agree": 3, "disagree": 0}, "mean_difference": 0.00367, "mean_absolute_difference_as_percent_of_the_mean_size": 4.0, "mean_absolute_difference_in_changes_between_members_as_percent_of_their_mean_size": 12.8}, "LDA against r²SCAN+rVV10": {"on_each_member's_sign": {"agree": 3, "disagree": 0}, "on_each_pair's_order": {"agree": 3, "disagree": 0}, "mean_difference": -0.121, "mean_absolute_difference_as_percent_of_the_mean_size": 15.4, "mean_absolute_difference_in_changes_between_members_as_percent_of_their_mean_size": 9.2}, "one-shot HSE06 against r²SCAN+rVV10": {"on_each_member's_sign": {"agree": 3, "disagree": 0}, "on_each_pair's_order": {"agree": 3, "disagree": 0}, "mean_difference": -0.0683, "mean_absolute_difference_as_percent_of_the_mean_size": 8.8, "mean_absolute_difference_in_changes_between_members_as_percent_of_their_mean_size": 17.5}}}, {"quantity": "the film's energy over the compound's usual crystal, against free HF at 0 K, in meV per cation", "methods_and_checks": ["Single points, in VASP unless another code is named, on r²SCAN+rVV10 structures that the learned potential PET-MAD searched, at 0 K with static nuclei. One-shot HSE06 is HSE06's energy and levels on r²SCAN+rVV10's orbitals, without self-consistency. It hasn't been checked against measurements. A search with twice the effort, from another seed, found a lower form, by over 0.02 J/m², in 3 of 34 films with an ending or moved ions that keep their phase. The largest gain was 0.09 J/m², or 8% of their mean surface energy. The records give the forms so found, but a film with no such start may have missed as much."], "members": [{"member": "AlN", "r²SCAN+rVV10": -195.7, "r²SCAN": -213.9, "PBEsol": -187.2, "LDA": -213.6, "one-shot HSE06": -195.5}, {"member": "GaN", "r²SCAN+rVV10": -113.6, "r²SCAN": -136.7, "PBEsol": -120.6, "LDA": -141.1, "one-shot HSE06": -127.1}, {"member": "ZnO", "note": "It lies on another cut of the crystal than the one that breaks the fewest bonds, on which it ended higher or left its phase. Its cut leaves part of a rumpled layer on each face, so each of its layers here joins parts of two. Like films may lie on either cut, and a difference between them can be mainly due to that. The bare film that its change counts from lies on another cut of the crystal, so that change includes rearranging the film from one cut to the other.", "r²SCAN+rVV10": -84.6, "r²SCAN": -103.3, "PBEsol": -84.8, "LDA": -100.6, "one-shot HSE06": -106.9}], "agreement": {"margin": 3.0, "all methods": {"on_each_member's_sign": {"agree": 3, "disagree": 0}, "on_each_pair's_order": {"agree": 3, "disagree": 0}}, "r²SCAN against r²SCAN+rVV10": {"on_each_member's_sign": {"agree": 3, "disagree": 0}, "on_each_pair's_order": {"agree": 3, "disagree": 0}, "mean_difference": -20.0, "mean_absolute_difference_as_percent_of_the_mean_size": 15.2, "mean_absolute_difference_in_changes_between_members_as_percent_of_their_mean_size": 4.4}, "PBEsol against r²SCAN+rVV10": {"on_each_member's_sign": {"agree": 3, "disagree": 0}, "on_each_pair's_order": {"agree": 3, "disagree": 0}, "mean_difference": 0.433, "mean_absolute_difference_as_percent_of_the_mean_size": 4.0, "mean_absolute_difference_in_changes_between_members_as_percent_of_their_mean_size": 14.0}, "LDA against r²SCAN+rVV10": {"on_each_member's_sign": {"agree": 3, "disagree": 0}, "on_each_pair's_order": {"agree": 3, "disagree": 0}, "mean_difference": -20.5, "mean_absolute_difference_as_percent_of_the_mean_size": 15.6, "mean_absolute_difference_in_changes_between_members_as_percent_of_their_mean_size": 10.4}, "one-shot HSE06 against r²SCAN+rVV10": {"on_each_member's_sign": {"agree": 3, "disagree": 0}, "on_each_pair's_order": {"agree": 3, "disagree": 0}, "mean_difference": -11.9, "mean_absolute_difference_as_percent_of_the_mean_size": 9.1, "mean_absolute_difference_in_changes_between_members_as_percent_of_their_mean_size": 20.3}}}, {"quantity": "the film's gap, in eV", "methods_and_checks": ["Single points, in VASP unless another code is named, on r²SCAN+rVV10 structures that the learned potential PET-MAD searched, at 0 K with static nuclei. One-shot HSE06 is HSE06's energy and levels on r²SCAN+rVV10's orbitals, without self-consistency. The crystals' ionisation energies in HSE06, one-shot or self-consistent, against 9 from photoemission on oxides and GaN: 7% off on average (our mark is 10%), and 3 are too large in size; the changes between them are 71% off (mark 50%), and 24 of 27 go the right way. This missed our marks. A search with twice the effort, from another seed, found a lower form, by over 0.02 J/m², in 3 of 34 films with an ending or moved ions that keep their phase. The largest gain was 0.09 J/m², or 8% of their mean surface energy. The records give the forms so found, but a film with no such start may have missed as much. With hydrogen on the faces, the levels depend on which of several nearly tied arrangements is lowest. In 33 of our first 94 watered films with several forms, those within 0.1 eV of each other differed by over 0.5 eV in the vacuum's step, and by up to 1.9 eV, or 30% of an ionisation energy. One-shot gaps are wider than self-consistent ones by 10% in TiO2, 32% in CeO2, and within 5% of them in our other compounds that had both."], "members": [{"member": "AlN", "r²SCAN+rVV10": 5.13, "one-shot HSE06": 5.83}, {"member": "GaN", "r²SCAN+rVV10": 2.63, "one-shot HSE06": 3.5}, {"member": "ZnO", "note": "It lies on another cut of the crystal than the one that breaks the fewest bonds, on which it ended higher or left its phase. Its cut leaves part of a rumpled layer on each face, so each of its layers here joins parts of two. Like films may lie on either cut, and a difference between them can be mainly due to that. The bare film that its change counts from lies on another cut of the crystal, so that change includes rearranging the film from one cut to the other.", "r²SCAN+rVV10": 1.54, "one-shot HSE06": 2.9}], "agreement": {"margin": 0.05, "one-shot HSE06 against r²SCAN+rVV10": {"on_each_member's_sign": {"agree": 3, "disagree": 0}, "on_each_pair's_order": {"agree": 3, "disagree": 0}, "mean_difference": 0.977, "mean_absolute_difference_as_percent_of_the_mean_size": 31.5, "mean_absolute_difference_in_changes_between_members_as_percent_of_their_mean_size": 18.4}}}, {"quantity": "the crystal's ionisation energy through the film's faces, as their mean, in eV", "methods_and_checks": ["Single points, in VASP unless another code is named, on r²SCAN+rVV10 structures that the learned potential PET-MAD searched, at 0 K with static nuclei. One-shot HSE06 is HSE06's energy and levels on r²SCAN+rVV10's orbitals, without self-consistency. The crystals' ionisation energies in HSE06, one-shot or self-consistent, against 9 from photoemission on oxides and GaN: 7% off on average (our mark is 10%), and 3 are too large in size; the changes between them are 71% off (mark 50%), and 24 of 27 go the right way. This missed our marks. A search with twice the effort, from another seed, found a lower form, by over 0.02 J/m², in 3 of 34 films with an ending or moved ions that keep their phase. The largest gain was 0.09 J/m², or 8% of their mean surface energy. The records give the forms so found, but a film with no such start may have missed as much. With hydrogen on the faces, the levels depend on which of several nearly tied arrangements is lowest. In 33 of our first 94 watered films with several forms, those within 0.1 eV of each other differed by over 0.5 eV in the vacuum's step, and by up to 1.9 eV, or 30% of an ionisation energy. One-shot gaps are wider than self-consistent ones by 10% in TiO2, 32% in CeO2, and within 5% of them in our other compounds that had both."], "members": [{"member": "AlN", "r²SCAN+rVV10": 8.47, "one-shot HSE06": 9.04}, {"member": "GaN", "r²SCAN+rVV10": 7.97, "one-shot HSE06": 8.52}, {"member": "ZnO", "note": "It lies on another cut of the crystal than the one that breaks the fewest bonds, on which it ended higher or left its phase. Its cut leaves part of a rumpled layer on each face, so each of its layers here joins parts of two. Like films may lie on either cut, and a difference between them can be mainly due to that. The bare film that its change counts from lies on another cut of the crystal, so that change includes rearranging the film from one cut to the other.", "r²SCAN+rVV10": 6.73, "one-shot HSE06": 7.79}], "agreement": {"margin": 0.05, "one-shot HSE06 against r²SCAN+rVV10": {"on_each_member's_sign": {"agree": 3, "disagree": 0}, "on_each_pair's_order": {"agree": 3, "disagree": 0}, "mean_difference": 0.727, "mean_absolute_difference_as_percent_of_the_mean_size": 9.4, "mean_absolute_difference_in_changes_between_members_as_percent_of_their_mean_size": 29.3}}}, {"quantity": "the energy of the change from the bare film, against free HF at 0 K, in eV for each (HF taken up)", "methods_and_checks": ["Single points, in VASP unless another code is named, on r²SCAN+rVV10 structures that the learned potential PET-MAD searched, at 0 K with static nuclei. One-shot HSE06 is HSE06's energy and levels on r²SCAN+rVV10's orbitals, without self-consistency. It hasn't been checked against measurements. A search with twice the effort, from another seed, found a lower form, by over 0.02 J/m², in 3 of 34 films with an ending or moved ions that keep their phase. The largest gain was 0.09 J/m², or 8% of their mean surface energy. The records give the forms so found, but a film with no such start may have missed as much."], "members": [{"member": "AlN", "r²SCAN+rVV10": -3.717, "r²SCAN": -3.639, "PBEsol": -3.389, "LDA": -3.653, "one-shot HSE06": -3.448}, {"member": "GaN", "r²SCAN+rVV10": -2.843, "r²SCAN": -2.754, "PBEsol": -2.55, "LDA": -2.822, "one-shot HSE06": -2.61}, {"member": "ZnO", "note": "It lies on another cut of the crystal than the one that breaks the fewest bonds, on which it ended higher or left its phase. Its cut leaves part of a rumpled layer on each face, so each of its layers here joins parts of two. Like films may lie on either cut, and a difference between them can be mainly due to that. The bare film that its change counts from lies on another cut of the crystal, so that change includes rearranging the film from one cut to the other.", "r²SCAN+rVV10": -1.863, "r²SCAN": -1.791, "PBEsol": -1.557, "LDA": -1.792, "one-shot HSE06": -1.699}], "agreement": {"margin": 0.03, "all methods": {"on_each_member's_sign": {"agree": 3, "disagree": 0}, "on_each_pair's_order": {"agree": 3, "disagree": 0}}, "r²SCAN against r²SCAN+rVV10": {"on_each_member's_sign": {"agree": 3, "disagree": 0}, "on_each_pair's_order": {"agree": 3, "disagree": 0}, "mean_difference": 0.0797, "mean_absolute_difference_as_percent_of_the_mean_size": 2.8, "mean_absolute_difference_in_changes_between_members_as_percent_of_their_mean_size": 0.9}, "PBEsol against r²SCAN+rVV10": {"on_each_member's_sign": {"agree": 3, "disagree": 0}, "on_each_pair's_order": {"agree": 3, "disagree": 0}, "mean_difference": 0.309, "mean_absolute_difference_as_percent_of_the_mean_size": 11.0, "mean_absolute_difference_in_changes_between_members_as_percent_of_their_mean_size": 1.9}, "LDA against r²SCAN+rVV10": {"on_each_member's_sign": {"agree": 3, "disagree": 0}, "on_each_pair's_order": {"agree": 3, "disagree": 0}, "mean_difference": 0.052, "mean_absolute_difference_as_percent_of_the_mean_size": 1.9, "mean_absolute_difference_in_changes_between_members_as_percent_of_their_mean_size": 2.7}, "one-shot HSE06 against r²SCAN+rVV10": {"on_each_member's_sign": {"agree": 3, "disagree": 0}, "on_each_pair's_order": {"agree": 3, "disagree": 0}, "mean_difference": 0.222, "mean_absolute_difference_as_percent_of_the_mean_size": 7.9, "mean_absolute_difference_in_changes_between_members_as_percent_of_their_mean_size": 5.7}}}, {"quantity": "the mean surface stress, in N/m", "methods_and_checks": ["Single points, in VASP unless another code is named, on r²SCAN+rVV10 structures that the learned potential PET-MAD searched, at 0 K with static nuclei. One-shot HSE06 is HSE06's energy and levels on r²SCAN+rVV10's orbitals, without self-consistency. It hasn't been checked against measurements. A search with twice the effort, from another seed, found a lower form, by over 0.02 J/m², in 3 of 34 films with an ending or moved ions that keep their phase. The largest gain was 0.09 J/m², or 8% of their mean surface energy. The records give the forms so found, but a film with no such start may have missed as much."], "members": [{"member": "AlN", "r²SCAN+rVV10": -0.68}, {"member": "GaN", "r²SCAN+rVV10": -0.2}, {"member": "ZnO", "note": "It lies on another cut of the crystal than the one that breaks the fewest bonds, on which it ended higher or left its phase. Its cut leaves part of a rumpled layer on each face, so each of its layers here joins parts of two. Like films may lie on either cut, and a difference between them can be mainly due to that. The bare film that its change counts from lies on another cut of the crystal, so that change includes rearranging the film from one cut to the other.", "r²SCAN+rVV10": 0.3}]}, {"quantity": "the polar shift in the film's middle, as a percentage of the crystal's", "methods_and_checks": ["Single points, in VASP unless another code is named, on r²SCAN+rVV10 structures that the learned potential PET-MAD searched, at 0 K with static nuclei. One-shot HSE06 is HSE06's energy and levels on r²SCAN+rVV10's orbitals, without self-consistency. It hasn't been checked against measurements. A search with twice the effort, from another seed, found a lower form, by over 0.02 J/m², in 3 of 34 films with an ending or moved ions that keep their phase. The largest gain was 0.09 J/m², or 8% of their mean surface energy. The records give the forms so found, but a film with no such start may have missed as much. With hydrogen on the faces, the levels depend on which of several nearly tied arrangements is lowest. In 33 of our first 94 watered films with several forms, those within 0.1 eV of each other differed by over 0.5 eV in the vacuum's step, and by up to 1.9 eV, or 30% of an ionisation energy."], "members": [{"member": "AlN", "r²SCAN+rVV10": 100.0}, {"member": "GaN", "r²SCAN+rVV10": 100.0}, {"member": "ZnO", "note": "It lies on another cut of the crystal than the one that breaks the fewest bonds, on which it ended higher or left its phase. Its cut leaves part of a rumpled layer on each face, so each of its layers here joins parts of two. Like films may lie on either cut, and a difference between them can be mainly due to that. The bare film that its change counts from lies on another cut of the crystal, so that change includes rearranging the film from one cut to the other.", "r²SCAN+rVV10": 100.0}]}]}